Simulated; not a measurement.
{"formula": "ScPd6In8", "space_group": "R-3", "property": "electric field gradients and quadrupole couplings", "method": {"name": "r²SCAN", "program": "our DFT code", "known_error": "In our tests on 74 crystals, 83 quadrupole couplings of various elements lay typically 10% from the measured ones, and within 25% four times in five, though small ones can be far off."}, "notes": ["The gradients are for atoms at rest. Vzz is the tensor's principal value of largest size. A coupling is the size of eQVzz/h, for the isotope's tabulated quadrupole moment Q (Stone, IAEA, INDC(NDS)-0833, 2021). A site's number counts its element's sites in the structure's order.", "Spin–orbit coupling is left out, which can move the gradients at and beside In. In our tests it moved some heavy elements' by next to nothing, and Bi's in Bi₂Se₃ by over half.", "The gradient at Pd is what is left of large parts that cancel. In our repeats of gradients over 0.3 × 10²¹ V/m² that passed our other checks, our DFT code's and VASP's sizes differed by over a quarter at 3 of 36 sites of Pd and 12 of 55 of Pt."], "caution": "Some of these results are doubtful; see the notes after them.", "values": {"sites": {"Sc": {"Vzz_1e21_V_per_m2": 6.28, "asymmetry": 0.0, "isotope": "45Sc", "quadrupole_coupling_size_MHz": 33.4, "highest_NQR_line_MHz": 7.16}, "Pd": {"Vzz_1e21_V_per_m2": 3.73, "asymmetry": 0.41, "isotope": "105Pd", "quadrupole_coupling_size_MHz": 59.6, "highest_NQR_line_MHz": 17.3}, "In1": {"Vzz_1e21_V_per_m2": 21.0, "asymmetry": 0.0, "Vzz_axis": "along c", "isotope": "115In", "quadrupole_coupling_size_MHz": 392, "highest_NQR_line_MHz": 65.3}, "In2": {"Vzz_1e21_V_per_m2": -12.6, "asymmetry": 0.14, "Vzz_axis": "towards a neighbouring Pd", "isotope": "115In", "quadrupole_coupling_size_MHz": 235, "highest_NQR_line_MHz": 39.2}}}, "structure": {"cell": {"a": 7.914, "c": 16.581}, "sites": [["Sc", "3a", 0, 0, 0], ["Pd", "18f", 0.0001, 0.3324, 0.9506], ["In", "6c", 0, 0, 0.3328], ["In", "18f", 0.0028, 0.327, 0.1187]], "relaxed_in": "r²SCAN", "starting_structure": "a calculated one from the Alexandria database"}, "ground_state": {"method": "r²SCAN", "program": "our DFT code", "energy_above_hull_meV_per_atom": 5, "magnetic_order": "none"}, "notes_on_the_results": {"notes": ["By Löwdin's projections, In1's p orbital along the axis of Vzz holds 0.49 electrons, and the two across it 0.77 each on average; In2's p orbital along the axis of Vzz holds 0.83 electrons, and the two across it 0.66 each on average. These counts move charge from anions to cations, so they compare only between sites with like neighbours, and to about 0.03 electron. In our tests such counts followed large changes of a gradient, but not always those of about 10%.", "At Sc and Pd, a coarser mesh of k-points may change the gradient by up to a quarter, or by 0.04 × 10²¹ V/m² where it is small."]}, "run_times": {"this_property": ["Our DFT code, r²SCAN single point with electric field gradients, 2 runs (15 atoms): 10 s (324 k-points) and 22 s (640 k-points) on 16 vCPUs (AMD EPYC).", "Our DFT code, r²SCAN single point (15 atoms, 324 k-points): 17 s on 16 vCPUs (AMD EPYC).", "Together these used 13 vCPU-minutes."]}}